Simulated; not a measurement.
{"formula": "MgZnGe2O6", "space_group": "C2/c", "property": "Seebeck coefficient against doping and temperature", "of": {"carriers": "electrons"}, "method": {"name": "Boltzmann equation at a constant relaxation time, on HSE06's bands with spin–orbit coupling, as our own script fitted them to its levels and r²SCAN's", "program": "The DFT code and BoltzTraP2 26.3.1", "known_error": "In our only tests with gaps over 1 eV in r²SCAN, on three oxides and TiCoSb, whose gaps reach 2.2 eV, it fell short of all 14 measured coefficients, typically by a third."}, "notes": ["BoltzTraP2 interpolated the bands from 245 k-points that symmetry leaves distinct, and misses further points near the edges by about 4 meV.", "Each mass is that of one parabolic band with as many electrons and the same conductivity or Seebeck coefficient.", "The values without an axis are for grains of all orientations side by side. In so low a symmetry the axes are the conductivity's principal ones, which are found anew at each doping and temperature.", "While one sign of carrier conducts, the coefficient depends on how the relaxation time changes with energy, and not on its length. The second set of values has scattering in proportion to the density of states, which in doped crystals missed measurements by more, nearly always falling short, and sometimes had the wrong sign.", "The highest power factor is sought among the dopings of 10¹⁷ to 10²¹ per cm³ that give the coefficient the carriers' own sign, and leave the Fermi level within 0.5 eV of the gap.", "Doping only moves the Fermi level in the static crystal's bands, which is crude at 10²¹ per cm³. Phonon drag and polarons are left out, and whether the crystal can be so doped or so heated isn't calculated.", "The remaining notes are on the crystal's structure and ground state.", "The gap in r²SCAN is typically 20 to 30% too narrow, by our tests."], "caution": "Some of these results are doubtful; see the notes after them.", "values": {"net_doping_per_cm3": [1e+18, 1e+19, 1e+20, 1e+21], "seebeck_coefficient_microvolt_per_K": {"300 K": [-355, -170, -48, null], "600 K": [-445, -252, -92, null], "900 K": [-499, -303, -128, null]}, "seebeck_coefficient_with_scattering_by_density_of_states_microvolt_per_K": {"300 K": [-306, -130, -29, null], "600 K": [-396, -206, -59, null], "900 K": [-448, -254, -88, null]}, "seebeck_coefficient_by_axis_microvolt_per_K": {"best conducting": {"300 K": [-355, -170, -48, null], "600 K": [-446, -252, -92, null], "900 K": [-499, -304, -129, null]}, "second": {"300 K": [-355, -170, -48, null], "600 K": [-445, -252, -92, null], "900 K": [-498, -303, -128, null]}, "third": {"300 K": [-354, -170, -48, null], "600 K": [-444, -251, -91, null], "900 K": [-498, -302, -128, null]}}, "conductivity_over_relaxation_time_1e18_per_ohm_m_s": {"300 K": [0.082, 0.81, 7.6, null], "600 K": [0.079, 0.79, 7.5, null], "900 K": [0.077, 0.76, 7.3, null]}, "conductivity_over_relaxation_time_by_axis_1e18_per_ohm_m_s": {"best conducting": {"300 K": [0.089, 0.88, 8.3, null], "600 K": [0.086, 0.86, 8.2, null], "900 K": [0.084, 0.84, 8.0, null]}, "second": {"300 K": [0.08, 0.79, 7.4, null], "600 K": [0.077, 0.77, 7.3, null], "900 K": [0.075, 0.75, 7.1, null]}, "third": {"300 K": [0.076, 0.75, 7.0, null], "600 K": [0.074, 0.73, 6.9, null], "900 K": [0.071, 0.71, 6.8, null]}}, "fermi_level_above_the_conduction_band_bottom_eV": {"300 K": [-0.04, 0.04, 0.22, null], "600 K": [-0.14, -0.01, 0.21, null], "900 K": [-0.25, -0.07, 0.19, null]}, "conductivity_mass_in_electron_masses": {"300 K": [0.35, 0.35, 0.37, null], "600 K": [0.36, 0.36, 0.38, null], "900 K": [0.37, 0.37, 0.39, null]}, "seebeck_mass_in_electron_masses": {"300 K": [0.34, 0.34, 0.35, null], "600 K": [0.34, 0.34, 0.35, null], "900 K": [0.35, 0.35, 0.35, null]}, "highest_power_factor_over_relaxation_time_1e10_W_per_m_K2_s": {"300 K": 2.4, "600 K": 6.7, "900 K": 12}, "doping_at_that_power_factor_per_cm3": {"300 K": 2e+19, "600 K": 5e+19, "900 K": 9e+19}, "seebeck_coefficient_at_that_power_factor_microvolt_per_K": {"300 K": -130, "600 K": -134, "900 K": -136}, "gap_of_these_bands_eV": 4.39}, "structure": {"cell": {"a": 9.701, "b": 9.017, "c": 5.175, "beta": 102.51}, "sites": [["Mg", "4e", 0, 0.0931, 0.25], ["Zn", "4e", 0, 0.7343, 0.25], ["Ge", "8f", 0.1998, 0.4067, 0.2802], ["O", "8f", 0.1164, 0.0873, 0.6323], ["O", "8f", 0.1168, 0.2551, 0.1152], ["O", "8f", 0.1401, 0.4327, 0.5823]], "relaxed_in": "r²SCAN", "starting_structure": "a calculated one from the Alexandria database"}, "ground_state": {"method": "r²SCAN", "program": "dft", "energy_above_hull_meV_per_atom": 20, "magnetic_order": "none"}, "notes_on_the_results": {"notes": ["The bands are r²SCAN's, corrected by a fit to HSE06's own levels at 65 k-points. Near the edges the fit misses a point that is left out of it by about 18 meV, on average.", "The bands have a gap of 4.39 eV, against a gap of 3.22 eV in r²SCAN with spin–orbit coupling.", "Within 0.3 eV of their bottom, the conduction bands have minima at Γ (one valley). Near the valence band's top the fit misses one of HSE06's own levels by 59 meV.", "A null Seebeck coefficient at one doping is where the Fermi level would lie over 0.5 eV beyond the gap, which wasn't calculated."]}, "run_times": {"this_property": ["r²SCAN+SOC single point with band energies, 7 runs (20 atoms, 48 k-points): from 17 s (bands at 11 k-points) to 46 s (bands at 77 k-points) on 16 vCPUs, summing to 3.4 min.", "Gaussian-process model of a hybrid's correction to the bands, 5 runs: 2 to 4 s each on 4 vCPUs (Intel Xeon), summing to 14 s.", "HSE06+SOC single point with band energies, 8 runs (20 atoms, 24 k-points, light settings): from 51 s (bands at 6 k-points) to 2.6 min (bands at 9 k-points) on 32 vCPUs, summing to 14 min.", "BoltzTraP2, band interpolation and Boltzmann transport (20 atoms, 12 bands, 245 irreducible k-points): 6 s on 4 vCPUs (Intel Xeon).", "BoltzTraP2, band interpolation and search for valleys (20 atoms, 12 bands, 245 irreducible k-points): 3 s on 4 vCPUs (Intel Xeon).", "Together these used 8.6 vCPU-hours."]}}